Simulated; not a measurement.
{"formula": "RbMnCl3", "space_group": "P6_3/mmc", "property": "Bader charges", "method": {"name": "r²SCAN+U+rVV10 (U = 1.7 eV on Mn), with Bader's analysis of the density", "program": "our DFT code", "known_error": "In our tests on over 100 crystals, our DFT code's and VASP's mean charges of an element differed by 0.01 e in the median, and by about 0.3 e at most, in perchlorates, where our DFT code's match a calculation with all the electrons."}, "notes": ["A Bader charge is not an oxidation state: in a salt it's usually smaller, and in an alloy it also counts how the atoms share the space.", "Our own script averages the atoms' charges, and gives any maximum of the density on a bond between two like atoms of a non-metal or metalloid to those atoms.", "The remaining notes are on the crystal's structure and ground state.", "In our tests on five chlorides and bromides, the gap in r²SCAN with a U was up to 1.5 eV too narrow.", "r²SCAN+U+rVV10 can choose the wrong magnetic order, or give one to a crystal that really has none."], "structure": {"cell": {"a": 7.115, "c": 17.742}, "sites": [["Rb", "2b", 0, 0, 0.25], ["Rb", "4f", "1/3", "2/3", 0.086], ["Mn", "2a", 0, 0, 0], ["Mn", "4f", "1/3", "2/3", 0.6614], ["Cl", "6h", 0.5042, 0.0084, 0.25], ["Cl", "12k", 0.1659, 0.3318, 0.5821]], "relaxed_in": "r²SCAN+U+rVV10 (U = 1.7 eV on Mn)", "starting_structure": "a calculated one from the Materials Project"}, "values": {"mean_charges_e": {"Rb": 0.89, "Mn": 1.45, "Cl": -0.78}, "mean_basin_volumes_Å3": {"Rb": 28.2, "Mn": 10.9, "Cl": 30.2}}, "ground_state": {"method": "r²SCAN+U+rVV10", "program": "our DFT code", "energy_above_hull_meV_per_atom": 0, "magnetic_order": "antiferromagnetic"}, "run_times": {"this_property": ["Our DFT code, r²SCAN+U+rVV10 single point with Bader charges (30 atoms, 81 k-points, spin-polarised): 59 s on 16 vCPUs (AMD EPYC)."]}}